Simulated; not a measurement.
{"guest": "Ga", "face": "TiN(100)", "about": "Ga in place of Ti, from the face inwards. That bears on whether it gathers at the face of a growing film of TiN, or is buried in it.", "method": "Plane-wave PAW DFT in VASP 6.6.1, with its usual datasets at 450 eV. rev-vdW-DF2 made the structures, from the proposals of the learned potential PET-MAD. RPBE, BEEF-vdW and r²SCAN+rVV10 are single points on those, with all lengths scaled to each one's own lattice. The face is an ideal one, in a small cell with no other defect, and energies are electronic unless they say otherwise. The slab is Ti48N48, 10.6 Å thick with its lowest 32 atoms held, in a cell of 0.72 nm² by 24.1 Å. Its k-mesh is 3×3 for structures and 4×4 shifted for energies, which are extrapolated from a Gaussian smearing of 0.2 eV, and have a dipole correction. The slab's runs have no spin, and each state was tested for a magnet from one start in rev-vdW-DF2. Against rev-vdW-DF2's, lengths are +1.1% in RPBE, +0.6% in BEEF-vdW, +0.0% in r²SCAN+rVV10. The guest is counted from GaH3 less 3/2 H2, in the gas, and the atom that it replaces from solid Ti, which needn't be in equilibrium with this compound.", "search": "One Ti atom was replaced in each of 3 of its planes. At each site, PET-MAD relaxed 32 starts up to 1.5 Å off the site, and DFT the lowest one or two that stayed within 2.4 Å of it and left the other atoms on theirs. Any structure in which whole planes of the film had slid was set aside, even if lower, since these values are for the unfaulted film. The guest may be lower between the atoms, on top of the face, or where a neighbour has filled the site, none of which is sought here, and nor is any barrier.", "known_errors": ["Our check against measurements, mostly quoted ones, had only lone atoms in pure metals, with no halogen and only two on a lattice site. It added the interstitials' zero-point energies. For the deepest H's energy against the enthalpy of solution in the bulk, in 14 cases (H), rev-vdW-DF2 was off by a mean 0.11 eV (24% of their mean size), and by 21% in the changes between them, which met our mark. The first figure is 42% in RPBE, 52% in BEEF-vdW and 23% in r²SCAN+rVV10. For the face's state against the deepest, beside the enthalpy of segregation, in 15 cases (C, S, Si and H), rev-vdW-DF2 was off by a mean 0.29 eV (23% of their mean size), and by 56% in the changes between them, which missed our mark. The first figure is 25% in RPBE, 25% in BEEF-vdW and 30% in r²SCAN+rVV10. Those on a lattice site were off by 0.70 eV (50%) and 0.75 eV (79%), against measurements that we had marked beforehand as weak.", "In random samples, the differences between a case's states and tops moved by a mean 0.01 eV (1% of their mean size) and at most 0.10 eV, in 174 cases, with two more k-points each way in rev-vdW-DF2. Lone atoms' formation energies then moved by a mean 0.01 eV (1% of their mean size) and at most 0.14 eV, in 171 cases. The Bader charges' grid wasn't tested.", "Our DFT code, a second code with its own datasets, differed on the energies between states and tops by a mean 0.02 eV (1% of their mean size) and at most 0.14 eV, in 122 cases, and in r²SCAN+rVV10 by a mean 0.02 eV (1% of their mean size) and at most 0.15 eV, in 122 cases. It didn't repeat the formation energies.", "On lattice sites, a larger slab moved those differences in rev-vdW-DF2 by a mean 0.11 eV (13% of their mean size) and at most 0.53 eV, in 18 cases, and the formation energies by a mean 0.09 eV (5% of their mean size) and at most 0.59 eV, in 20 cases.", "Between the atoms, a larger slab moved those differences in rev-vdW-DF2 by a mean 0.08 eV (4% of their mean size) and at most 0.37 eV, in 9 cases, and the formation energies by a mean 0.05 eV (4% of their mean size) and at most 0.20 eV, in 9 cases.", "With three times the starts, on the same potential, 1 of 119 states and 1 of 15 tops were new or over 0.05 eV lower."], "sites": [{"site_under_the_outermost_atoms_Å": 0.2, "the_guest_lies": "in the site", "formation_energy_eV": {"rev-vdW-DF2": 2.36, "RPBE": 2.53, "BEEF-vdW": 2.35, "r²SCAN+rVV10": 2.33, "range": "0.20 eV, 8% of their mean size", "signs": "agree"}, "energy_over_that_at_4.2_Å_eV": {"rev-vdW-DF2": -0.63, "RPBE": -0.58, "BEEF-vdW": -0.6, "r²SCAN+rVV10": -0.51, "range": "0.12 eV, 21% of their mean size", "signs": "agree"}, "in_rev-vdW-DF2": {"move_off_the_site_Å": 0.24, "height_over_the_clean_face's_outermost_atoms_Å": 0.07, "nearest_neighbours_Å": {"N": [2.13, 2.13, 2.13, 2.13, 2.18]}, "bader_charge_e": 1.39, "largest_move_of_a_film_atom_Å": 0.05, "it_and_its_neighbours_Å": "Ga 0.00 0.00 0.07; N 0.00 2.13 -0.02; N 2.13 0.00 -0.02; N 0.00 -2.13 -0.02; N -2.13 0.00 -0.02; N 0.00 0.00 -2.11"}}, {"site_under_the_outermost_atoms_Å": 2.2, "the_guest_lies": "in the site", "formation_energy_eV": {"rev-vdW-DF2": 3.1, "RPBE": 3.22, "BEEF-vdW": 3.06, "r²SCAN+rVV10": 2.95, "range": "0.27 eV, 9% of their mean size", "signs": "agree"}, "energy_over_that_at_4.2_Å_eV": {"signs": "agree"}, "in_rev-vdW-DF2": {"move_off_the_site_Å": 0.04, "height_over_the_clean_face's_outermost_atoms_Å": -2.16, "nearest_neighbours_Å": {"N": [2.09, 2.09, 2.09, 2.09, 2.09, 2.14]}, "bader_charge_e": 1.59, "largest_move_of_a_film_atom_Å": 0.04, "it_and_its_neighbours_Å": "Ga 0.00 0.00 -2.16; N 0.00 -2.09 -2.15; N -2.09 0.00 -2.15; N 2.09 0.00 -2.15; N 0.00 2.09 -2.15; N 0.00 0.00 -4.26; N 0.00 0.00 -0.03"}}, {"site_under_the_outermost_atoms_Å": 4.2, "the_guest_lies": "in the site", "formation_energy_eV": {"rev-vdW-DF2": 2.98, "RPBE": 3.11, "BEEF-vdW": 2.95, "r²SCAN+rVV10": 2.84, "range": "0.27 eV, 9% of their mean size", "signs": "agree"}, "in_rev-vdW-DF2": {"move_off_the_site_Å": 0.05, "height_over_the_clean_face's_outermost_atoms_Å": -4.29, "nearest_neighbours_Å": {"N": [2.08, 2.08, 2.08, 2.08, 2.08, 2.15]}, "bader_charge_e": 1.61, "largest_move_of_a_film_atom_Å": 0.05, "it_and_its_neighbours_Å": "Ga 0.00 0.00 -4.29; N 0.00 0.00 -6.37; N 0.00 2.08 -4.29; N 0.00 -2.08 -4.29; N -2.08 0.00 -4.29; N 2.08 0.00 -4.29; N 0.00 0.00 -2.14"}}], "run_times": ["rev-vdW-DF2 single points on a crystal at several volumes in VASP, 2 runs (2 atoms): 486 to 539 s each on 16 vCPUs (AMD EPYC).", "RPBE single points on a crystal at several volumes in VASP, 2 runs (2 atoms): 38 to 63 s each on 16 vCPUs (AMD EPYC).", "BEEF-vdW single points on a crystal at several volumes in VASP, 2 runs (2 atoms): 399 to 542 s each on 16 vCPUs (AMD EPYC).", "r²SCAN+rVV10 single points on a crystal at several volumes in VASP, 2 runs (2 atoms): 128 to 160 s each on 16 vCPUs (AMD EPYC).", "a search with the learned potential PET-MAD, 4 runs (96 atoms): 50 to 68 s each on 16 vCPUs (AMD EPYC).", "rev-vdW-DF2 relaxation of a slab in VASP, with the learned potential PET-MAD choosing the steps, 5 runs (96 atoms): 2,217 to 7,440 s each on 16 vCPUs (AMD EPYC).", "rev-vdW-DF2 single point on a slab in VASP, with Bader's charges by critic2, 4 runs (96 atoms): 1,274 to 6,164 s each on 16 vCPUs (AMD EPYC).", "RPBE, BEEF-vdW and r²SCAN+rVV10 single points on a slab in VASP, 4 runs (96 atoms): 5,746 to 15,729 s each on 16 vCPUs (AMD EPYC, Intel Xeon).", "rev-vdW-DF2 test for spin in VASP, 4 runs (96 atoms): 15,715 to 24,344 s each on 16 vCPUs (AMD EPYC).", "rev-vdW-DF2 relaxation of a molecule, and its single points in four functionals, in VASP, 2 runs (2 to 4 atoms): 132 to 321 s each on 16 vCPUs (AMD EPYC)."]}